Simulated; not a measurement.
{"formula": "Zr3Ti3Ga2Si", "space_group": "P-62m", "property": "electric field gradients and quadrupole couplings", "method": {"name": "r²SCAN", "program": "dft", "known_error": "In our tests on 74 crystals, none a known magnet or with a U, 83 quadrupole couplings lay typically 10% from the measured ones, but small ones can be far off, and in four salts with nearly degenerate d orbitals Fe's Mössbauer splittings were mostly 1.6 to 3 times too large."}, "notes": ["The gradients are for atoms at rest. Vzz is the tensor's principal value of largest size. A coupling is the size of eQVzz/h, for the isotope's tabulated quadrupole moment Q (Stone, IAEA, INDC(NDS)-0833, 2021)."], "caution": "Some of these results are doubtful; see the notes after them.", "structure": {"cell": {"a": 7.161, "c": 3.7}, "sites": [["Zr", "3f", 0.3989, 0, 0], ["Ti", "3g", 0.7514, 0, 0.5], ["Ga", "2d", "1/3", "2/3", 0.5], ["Si", "1a", 0, 0, 0]], "relaxed_in": "r²SCAN", "starting_structure": "a guess, made by putting other elements into another crystal's structure, and relaxing or resizing it with learned potentials"}, "values": {"sites": {"Zr": {"Vzz_1e21_V_per_m2": -2.6, "asymmetry": 0.52, "isotope": "91Zr", "quadrupole_coupling_size_MHz": 11.1, "highest_NQR_line_MHz": 3.17}, "Ti": {"Vzz_1e21_V_per_m2": 2.07, "asymmetry": 0.53, "isotope": "49Ti", "quadrupole_coupling_size_MHz": 12.3, "highest_NQR_line_MHz": 2.57}, "Ga": {"Vzz_1e21_V_per_m2": 6.33, "asymmetry": 0.02, "Vzz_axis": "along c", "isotope": "69Ga", "quadrupole_coupling_size_MHz": 26.2, "highest_NQR_line_MHz": 13.1}, "Si": {"Vzz_1e21_V_per_m2": -0.91, "asymmetry": 0.05}}}, "ground_state": {"method": "r²SCAN", "program": "dft", "energy_above_hull_meV_per_atom": 0, "magnetic_order": "antiferromagnetic"}, "notes_on_the_results": {"notes": ["By Löwdin's projections, Ga's p orbital along the axis of Vzz holds 0.83 electrons, and the two across it 0.99 each on average. These counts move charge from anions to cations, so they compare only between sites with like neighbours, and to about 0.03 electron. In our tests an imbalance of under 0.2 electron followed the gradient poorly.", "At Zr, Ti and Si, a coarser mesh of k-points may change the gradient by up to a quarter, or by 0.04 × 10²¹ V/m² where it is small.", "The gradients are those of the magnetic state, whose order, uneven filling of the orbitals or slight distortion can give a site a gradient or an asymmetry that the structure's symmetry forbids. Where it makes a site's atoms differ, the largest is given. Vzz runs from +1.98 to +2.07 at Ti. An NQR line leaves out the hyperfine field of that order, which would split it.", "The remaining notes are on the crystal's structure and ground state.", "Only some starts reach its moments, and DFT often gives such a metal moments that the real one lacks, so this one's may not be real."]}, "run_times": {"this_property": ["r²SCAN single point with electric field gradients, 2 runs (18 atoms, spin-polarised): 80 s (256 k-points) and 2.4 min (600 k-points) on 16 vCPUs (AMD EPYC).", "r²SCAN single point (18 atoms, 384 k-points, spin-polarised): 2.2 min on 16 vCPUs (AMD EPYC).", "Together these used 95 vCPU-minutes."]}}